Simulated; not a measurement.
{"material": "Na(110) on Si-ended La₂SiO₅(010) (X1 oxyorthosilicate structure)", "family": "metal films on oxides and halides", "design": {"metal": "Na(110)", "substrate": "La2SiO5(010):Si"}, "interface": "Na(110) on Si-ended La₂SiO₅(010) (X1 oxyorthosilicate structure)", "metal_structure": "bcc", "model": "A clean film on a clean face, at 0 K. It is strained to a common cell with at least six of its atoms to a layer, and never to a smaller one or a multiple of that, even where the two lattices match, so it usually meets the face at many different sites. The work of adhesion is the work to part them, or twice the metal's surface energy if that is less. The contact angle follows from it by the Young–Dupré equation.", "method": "r²SCAN+rVV10 with PAW at 450 eV, in the DFT code. The learned potential PET-MAD searched for the face's reconstruction and the film's placing, and DFT relaxed the lowest that it found, with the ceramic's lower half held and the film's outer layers rigid. There is no dipole correction. Each material's crystal and surface energy, and an insulator's band edges, were calculated once beforehand, and aren't among this design's timed runs.", "check_against_measurements": {"summary": "The work of adhesion was compared with published wetting, mostly read at second hand (Harding 1970, Ogino 1973, Li 1992, Gladkikh 2015, and others). Nearly all is of liquid drops, whose works were divided by 0.78, the median ratio of the liquids' measured tensions to the calculated surface energies. On 46 pairs, changes were 0.73 J/m² off, against 0.84 for predicting none, but changes of substrate alone were no better than predicting none, and Fe, Co and Ni on silica came out about 1 J/m² too low. So the least change is supported only for a change of metal. A single contact angle, fitted to all pairs, does better, at 0.60. Pairs that reacted in the laboratory were left out, though some are allowed here, such as Ti on MgO. The angle was not scored, and the height and the barrier are unchecked. Three pairs that were found later, on Y₂O₃ and BaTiO₃, were missed by 0.4 to 0.6 J/m², and leave those figures nearly as they are. Only 16 of the listed crystals were compared, so the rest are unchecked, as are films of Sb, Bi and compounds.", "properties": {"work of adhesion": {"bar": "missed, with an error in a change of 0.73 J/m² where at most 0.45 was allowed, and 73% of signs right where 80% were needed", "least_change_taken_as_resolved": "0.8 J/m²"}}, "failed": {"a work of adhesion's change between two substrates": "an error in a change of 0.68 J/m², against a bar of 0.45 and 0.60 for predicting no change"}}, "warnings": ["This face's ending names its highest atoms, or an ionic crystal's highest cation, which needn't make up its whole outer plane.", "A barrier below about 1 eV may be no barrier at all, since r²SCAN's Fermi level stops near its own conduction edge, which lies up to 0.8 eV below HSE06's."], "caution": "Some of these results are doubtful; see the notes after them.", "work_of_adhesion_J_per_m2": 0.53, "work_to_part_J_per_m2": 0.56, "work_to_part_before_sides_relax_J_per_m2": 0.83, "work_to_part_by_PET_MAD_J_per_m2": 0.55, "given_back_as_sides_relax_J_per_m2": {"film": 0.08, "ceramic": 0.19}, "contact_angle_degrees": 0, "metal_surface_energy_J_per_m2": 0.26, "ceramic_surface_energy_mean_of_both_faces_J_per_m2": 1.41, "first_layer_above_highest_ceramic_atom_angstrom": 1.7, "first_layer_to_nearest_ceramic_atom": {"Na–La": {"least_angstrom": 3.72, "mean_angstrom": 3.95, "film_atoms": 10, "film_atoms_near_the_least": 7, "near_means_within_angstrom": 0.35}, "Na–O": {"least_angstrom": 2.32, "mean_angstrom": 2.84, "film_atoms": 10, "film_atoms_near_the_least": 7, "near_means_within_angstrom": 0.35}, "Na–Si": {"least_angstrom": 3.1, "mean_angstrom": 3.82, "film_atoms": 10, "film_atoms_near_the_least": 5, "near_means_within_angstrom": 0.35}}, "in_the_top_angstrom_of_a_cell_of_the_bare_face": "4 O and 1 Si", "area_angstrom2": 123.8, "film_principal_strains": [0.0249, -0.0356], "angle_as_laid_between_film_shortest_in_plane_bond_and_face_shortest_repeat_degrees": 0.0, "k_mesh": [4, 2, 1], "electron_barrier_with_HSE06_edges_eV": 0.97, "ceramic_HSE06_gap_on_its_mesh_eV": 6.28, "barrier_range_over_the_middle_atoms_eV": 0.6, "barrier_definition": "The bulk's HSE06 conduction edge, lined up on the electrostatic potential at the slab's middle atoms, less the slab's r²SCAN+rVV10 Fermi level. The range is the span of those atoms' line-ups. That span is between single sites of a thin, relaxed slab, and isn't the mean's error. In 173 test designs the innermost atoms alone moved the mean by at most about 0.25 eV.", "bulk_HSE06_and_r2SCAN_edges_seconds_on_16_CPUs": 377, "crystals": ["La₂SiO₅ is indexed in P21/c, with a = 9.288 Å, b = 7.463 Å, c = 7.031 Å, β = 108.5°, as DFT relaxed it. It started from the Materials Project's entry mp-5152, which PET-MAD relaxed first."], "structure_relaxed_by_PET_MAD": {"cell_angstrom": [[7.031, 0.0, 0.0], [1.126, 17.612, 0.0], [0.0, 0.0, 36.169]], "elements": ["La", "La", "O", "O", "O", "O", "La", "La", "O", "O", "O", "O", "La", "La", "O", "O", "O", "O", "La", "La", "Si", "Si", "O", "O", "O", "O", "O", "O", "O", "O", "Si", "Si", "La", "La", "O", "O", "O", "O", "La", "La", "O", "O", "O", "O", "La", "La", "O", "O", "O", "O", "La", "La", "Si", "Si", "O", "O", "O", "O", "O", "O", "O", "O", "Si", "Si", "La", "La", "O", "O", "O", "O", "La", "La", "O", "O", "O", "O", "La", "La", "O", "O", "O", "O", "La", "La", "Si", "Si", "O", "O", "O", "O", "O", "O", "O", "O", "Si", "Si", "La", "La", "O", "O", "O", "O", "La", "La", "O", "O", "O", "O", "La", "La", "O", "O", "O", "O", "La", "La", "Si", "Si", "O", "O", "O", "O", "O", "O", "O", "O", "Si", "Si", "Na", "Na", "Na", "Na", "Na", "Na", "Na", "Na", "Na", "Na", "Na", "Na", "Na", "Na", "Na", "Na", "Na", "Na", "Na", "Na", "Na", "Na", "Na", "Na", "Na", "Na", "Na", "Na", "Na", "Na", "Na", "Na", "Na", "Na", "Na", "Na", "Na", "Na", "Na", "Na"], "positions_angstrom": [[7.262, 4.058, 5.5], [4.309, 12.864, 5.5], [2.552, 3.244, 5.532], [6.63, 12.05, 5.532], [5.361, 5.214, 5.526], [2.408, 14.02, 5.526], [2.354, 1.111, 5.811], [6.432, 9.917, 5.811], [1.194, 8.275, 6.487], [5.273, 17.081, 6.487], [4.222, 10.434, 5.527], [0.144, 1.628, 5.527], [5.957, 1.136, 7.429], [3.004, 9.942, 7.429], [1.504, 5.578, 7.096], [5.582, 14.384, 7.096], [6.211, 3.433, 7.473], [3.258, 12.239, 7.473], [3.935, 4.529, 7.015], [0.982, 13.335, 7.015], [1.456, 7.134, 7.601], [5.534, 15.94, 7.601], [3.751, 1.999, 7.805], [0.798, 10.805, 7.805], [1.385, 1.006, 8.055], [5.464, 9.812, 8.055], [2.86, 7.541, 8.376], [6.939, 16.347, 8.376], [7.349, 7.122, 8.813], [4.396, 15.928, 8.813], [2.566, 1.809, 8.922], [6.645, 10.615, 8.922], [7.137, 4.657, 9.191], [4.184, 13.463, 9.191], [4.874, 5.478, 9.228], [1.921, 14.284, 9.228], [2.184, 3.332, 9.354], [6.262, 12.138, 9.354], [5.084, 7.829, 9.542], [2.131, 16.635, 9.542], [6.316, 0.836, 10.131], [3.363, 9.642, 10.131], [2.873, 0.88, 10.206], [6.952, 9.686, 10.206], [1.556, 7.848, 10.911], [5.635, 16.654, 10.911], [5.946, 3.371, 11.02], [2.994, 12.177, 11.02], [1.389, 5.478, 11.103], [5.468, 14.284, 11.103], [3.622, 4.504, 10.999], [7.7, 13.31, 10.999], [6.129, 1.794, 11.424], [3.176, 10.6, 11.424], [3.756, 7.014, 11.508], [7.834, 15.82, 11.508], [6.229, 7.628, 11.762], [3.276, 16.434, 11.762], [4.873, 1.211, 12.289], [1.92, 10.017, 12.289], [0.327, 1.808, 12.521], [4.405, 10.614, 12.521], [4.974, 7.032, 12.609], [2.021, 15.838, 12.609], [0.469, 4.341, 12.962], [4.552, 13.145, 12.939], [2.711, 3.422, 13.012], [6.817, 12.19, 13.006], [5.178, 5.477, 13.057], [2.212, 14.301, 13.096], [2.538, 1.031, 13.034], [6.634, 9.822, 13.029], [1.093, 7.935, 13.952], [5.153, 16.729, 13.98], [4.669, 7.95, 13.895], [1.752, 16.822, 13.854], [6.04, 1.108, 14.684], [3.13, 9.966, 14.668], [1.795, 5.495, 14.885], [5.875, 14.246, 14.82], [6.287, 3.498, 14.9], [3.326, 12.314, 14.801], [3.99, 4.24, 14.814], [1.032, 13.0, 14.828], [1.478, 7.057, 15.228], [5.596, 15.804, 15.21], [3.818, 1.802, 15.285], [0.955, 10.547, 15.494], [1.341, 1.249, 15.411], [5.525, 10.02, 15.308], [2.676, 7.817, 16.074], [6.864, 16.504, 15.98], [7.331, 6.936, 16.39], [4.467, 15.686, 16.404], [2.567, 1.755, 16.321], [6.621, 10.527, 16.377], [7.275, 4.483, 16.924], [4.363, 13.228, 16.879], [4.897, 5.313, 16.845], [1.977, 14.05, 16.808], [2.468, 3.245, 16.947], [6.529, 12.027, 16.978], [5.078, 7.599, 16.283], [2.238, 16.333, 16.191], [6.089, 1.391, 17.361], [3.647, 10.706, 17.164], [2.676, 0.613, 17.52], [6.512, 9.412, 17.62], [1.721, 7.984, 18.393], [6.061, 16.815, 18.358], [6.109, 3.535, 18.937], [3.314, 12.543, 19.021], [1.894, 5.674, 18.375], [6.163, 14.508, 18.428], [3.721, 4.513, 18.654], [7.891, 13.221, 18.65], [6.378, 1.927, 18.861], [3.415, 10.935, 18.74], [4.445, 8.014, 18.577], [1.731, 16.771, 18.46], [6.756, 8.496, 19.987], [3.944, 17.271, 19.893], [5.527, 1.053, 19.921], [2.107, 10.193, 19.307], [0.971, 1.651, 19.288], [4.829, 10.428, 19.54], [5.6, 9.066, 19.048], [1.73, 0.25, 18.894], [8.429, 24.828, 21.831], [10.85, 21.841, 22.31], [5.112, 25.026, 21.539], [7.366, 21.604, 21.372], [8.305, 18.246, 21.648], [10.422, 15.34, 21.081], [12.046, 18.51, 21.474], [6.949, 14.536, 22.146], [9.056, 27.914, 21.256], [12.636, 29.507, 21.383], [11.053, 26.899, 24.56], [12.676, 23.48, 24.748], [7.544, 26.965, 24.685], [9.052, 23.346, 24.906], [10.006, 19.701, 24.783], [11.345, 16.299, 24.625], [6.507, 19.918, 24.69], [7.854, 16.432, 24.842], [9.084, 12.813, 24.421], [5.506, 12.79, 24.826], [10.126, 25.141, 27.692], [11.307, 21.618, 27.692], [6.61, 25.141, 27.692], [7.791, 21.618, 27.692], [8.972, 18.096, 27.692], [10.154, 14.574, 27.692], [12.488, 18.096, 27.692], [6.638, 14.574, 27.692], [8.945, 28.663, 27.692], [12.461, 28.663, 27.692], [11.293, 26.902, 30.669], [12.474, 23.38, 30.669], [7.778, 26.902, 30.669], [8.959, 23.38, 30.669], [10.14, 19.857, 30.669], [11.321, 16.335, 30.669], [6.624, 19.857, 30.669], [7.805, 16.335, 30.669], [8.986, 12.812, 30.669], [5.47, 12.812, 30.669]]}, "structure_relaxed_by_DFT": {"cell_angstrom": [[7.031, 0.0, 0.0], [1.126, 17.612, 0.0], [0.0, 0.0, 36.169]], "elements": ["La", "La", "O", "O", "O", "O", "La", "La", "O", "O", "O", "O", "La", "La", "O", "O", "O", "O", "La", "La", "Si", "Si", "O", "O", "O", "O", "O", "O", "O", "O", "Si", "Si", "La", "La", "O", "O", "O", "O", "La", "La", "O", "O", "O", "O", "La", "La", "O", "O", "O", "O", "La", "La", "Si", "Si", "O", "O", "O", "O", "O", "O", "O", "O", "Si", "Si", "La", "La", "O", "O", "O", "O", "La", "La", "O", "O", "O", "O", "La", "La", "O", "O", "O", "O", "La", "La", "Si", "Si", "O", "O", "O", "O", "O", "O", "O", "O", "Si", "Si", "La", "La", "O", "O", "O", "O", "La", "La", "O", "O", "O", "O", "La", "La", "O", "O", "O", "O", "La", "La", "Si", "Si", "O", "O", "O", "O", "O", "O", "O", "O", "Si", "Si", "Na", "Na", "Na", "Na", "Na", "Na", "Na", "Na", "Na", "Na", "Na", "Na", "Na", "Na", "Na", "Na", "Na", "Na", "Na", "Na", "Na", "Na", "Na", "Na", "Na", "Na", "Na", "Na", "Na", "Na", "Na", "Na", "Na", "Na", "Na", "Na", "Na", "Na", "Na", "Na"], "positions_angstrom": [[7.262, 4.058, 5.5], [4.309, 12.864, 5.5], [2.552, 3.244, 5.532], [6.63, 12.05, 5.532], [5.361, 5.214, 5.526], [2.408, 14.02, 5.526], [2.354, 1.111, 5.811], [6.432, 9.917, 5.811], [1.194, 8.275, 6.487], [5.273, 17.081, 6.487], [4.222, 10.434, 5.527], [0.144, 1.628, 5.527], [5.957, 1.136, 7.429], [3.004, 9.942, 7.429], [1.504, 5.578, 7.096], [5.582, 14.384, 7.096], [6.211, 3.433, 7.473], [3.258, 12.239, 7.473], [3.935, 4.529, 7.015], [0.982, 13.335, 7.015], [1.456, 7.134, 7.601], [5.534, 15.94, 7.601], [3.751, 1.999, 7.805], [0.798, 10.805, 7.805], [1.385, 1.006, 8.055], [5.464, 9.812, 8.055], [2.86, 7.541, 8.376], [6.939, 16.347, 8.376], [7.349, 7.122, 8.813], [4.396, 15.928, 8.813], [2.566, 1.809, 8.922], [6.645, 10.615, 8.922], [7.137, 4.657, 9.191], [4.184, 13.463, 9.191], [4.874, 5.478, 9.228], [1.921, 14.284, 9.228], [2.184, 3.332, 9.354], [6.262, 12.138, 9.354], [5.084, 7.829, 9.542], [2.131, 16.635, 9.542], [6.316, 0.836, 10.131], [3.363, 9.642, 10.131], [2.873, 0.88, 10.206], [6.952, 9.686, 10.206], [1.556, 7.848, 10.911], [5.635, 16.654, 10.911], [5.946, 3.371, 11.02], [2.994, 12.177, 11.02], [1.389, 5.478, 11.103], [5.468, 14.284, 11.103], [3.622, 4.504, 10.999], [7.7, 13.31, 10.999], [6.129, 1.794, 11.424], [3.176, 10.6, 11.424], [3.756, 7.014, 11.508], [7.834, 15.82, 11.508], [6.229, 7.628, 11.762], [3.276, 16.434, 11.762], [4.873, 1.211, 12.289], [1.92, 10.017, 12.289], [0.327, 1.808, 12.521], [4.405, 10.614, 12.521], [4.974, 7.032, 12.609], [2.021, 15.838, 12.609], [0.464, 4.336, 12.984], [4.548, 13.13, 12.953], [2.721, 3.422, 12.963], [6.826, 12.186, 12.945], [5.17, 5.469, 13.043], [2.208, 14.293, 13.074], [2.536, 1.021, 13.06], [6.636, 9.809, 13.063], [1.146, 7.91, 13.848], [5.244, 16.717, 13.822], [4.696, 7.967, 13.884], [1.772, 16.832, 13.846], [6.032, 1.096, 14.688], [3.128, 9.955, 14.677], [1.814, 5.477, 14.823], [5.908, 14.238, 14.733], [6.273, 3.504, 14.868], [3.32, 12.316, 14.77], [3.977, 4.225, 14.845], [1.028, 12.984, 14.844], [1.479, 7.048, 15.161], [5.597, 15.802, 15.099], [3.803, 1.772, 15.267], [0.926, 10.519, 15.414], [1.338, 1.252, 15.352], [5.512, 10.02, 15.265], [2.659, 7.811, 16.024], [6.82, 16.512, 15.927], [7.289, 6.922, 16.261], [4.401, 15.68, 16.216], [2.545, 1.733, 16.305], [6.611, 10.518, 16.339], [7.28, 4.497, 16.922], [4.379, 13.264, 16.875], [4.894, 5.308, 16.812], [1.975, 14.057, 16.755], [2.451, 3.223, 16.922], [6.541, 12.026, 16.914], [5.062, 7.59, 16.282], [2.185, 16.326, 16.193], [6.109, 1.361, 17.279], [3.634, 10.672, 17.096], [2.623, 0.572, 17.486], [6.508, 9.408, 17.574], [1.729, 7.988, 18.421], [6.007, 16.791, 18.351], [6.124, 3.512, 18.86], [3.295, 12.538, 18.914], [1.887, 5.684, 18.247], [6.098, 14.495, 18.231], [3.715, 4.538, 18.692], [7.882, 13.275, 18.673], [6.358, 1.898, 18.791], [3.406, 10.926, 18.672], [4.44, 8.03, 18.534], [1.683, 16.73, 18.436], [6.759, 8.503, 19.939], [3.933, 17.202, 19.835], [5.459, 1.04, 19.821], [2.113, 10.183, 19.27], [0.93, 1.599, 19.267], [4.83, 10.453, 19.474], [5.596, 9.075, 19.016], [1.686, 0.198, 18.883], [8.38, 24.792, 21.774], [10.894, 21.903, 22.374], [5.032, 25.053, 21.719], [7.434, 21.591, 21.363], [8.09, 18.164, 21.645], [10.419, 15.424, 21.286], [11.933, 18.599, 21.41], [6.916, 14.577, 22.169], [9.132, 27.886, 21.287], [12.679, 29.482, 21.402], [11.054, 26.916, 24.595], [12.713, 23.492, 24.81], [7.539, 26.937, 24.659], [9.079, 23.386, 24.881], [9.942, 19.662, 24.716], [11.448, 16.299, 24.64], [6.45, 19.945, 24.643], [7.922, 16.443, 24.845], [9.083, 12.826, 24.34], [5.505, 12.77, 24.814], [10.127, 25.146, 27.666], [11.308, 21.624, 27.666], [6.611, 25.146, 27.666], [7.792, 21.624, 27.666], [8.973, 18.101, 27.666], [10.154, 14.579, 27.666], [12.489, 18.101, 27.666], [6.638, 14.579, 27.666], [8.946, 28.668, 27.666], [12.461, 28.668, 27.666], [11.294, 26.907, 30.642], [12.475, 23.385, 30.642], [7.778, 26.907, 30.642], [8.959, 23.385, 30.642], [10.14, 19.862, 30.642], [11.322, 16.34, 30.642], [6.625, 19.862, 30.642], [7.806, 16.34, 30.642], [8.987, 12.818, 30.642], [5.471, 12.818, 30.642]]}, "work_of_adhesion_is_capped": "The calculated work to part is larger than the metal's own work of cohesion, so the work of adhesion is the latter. The work to part is the interface's, and a margin of under about 0.1 J/m² doesn't settle which would break first.", "notes_on_the_results": {"warnings": ["The first layer's atoms have moved sideways against one another by 0.9 Å in rms, so that layer has turned or rearranged under the rest of the film, and the results are for that structure. In PET-MAD this placing takes 0.55 J/m² to part, against a median of 0.55 for all 16."]}, "run_times": ["search of a film's placings with PET-MAD (168 atoms): 277 s on 16 vCPUs (AMD EPYC).", "r²SCAN+rVV10 relaxation of a slab, 5 runs (40 to 168 atoms): 38 to 1,354 s each on 16 vCPUs (AMD EPYC, Intel Xeon).", "r²SCAN+rVV10 levels of a slab (168 atoms): 155 s on 16 vCPUs (AMD EPYC)."]}